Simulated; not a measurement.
{"formula": "Li2AcReN4", "space_group": "Pmn2_1", "property": "spin–orbit splittings at the band edges", "method": {"name": "r²SCAN with spin–orbit coupling", "program": "dft", "known_error": "In our tests on 11 semiconductors with no atom heavier than tellurium, r²SCAN's split-off energies were typically 5% under the measured ones (in Carrier and Wei, arXiv:cond-mat/0403409), while its gaps are usually too narrow, and its spin splittings have had only one test against measurement (Sakano et al., arXiv:1205.3005)."}, "notes": ["The bands, and so the gap, were made self-consistent with spin–orbit coupling, with no atom moved.", "Coordinates of k are in the reciprocal axes of the conventional cell.", "The remaining notes are on the crystal's structure and ground state.", "The gap in r²SCAN is typically 20 to 30% too narrow, by our tests."], "structure": {"cell": {"a": 7.808, "b": 5.278, "c": 5.324}, "sites": [["Li", "4b", 0.2438, 0.2024, 0], ["Ac", "2a", 0, 0.2336, 0.497], ["Re", "2a", 0, 0.7059, 0.0062], ["N", "2a", 0, 0.3632, 0.9696], ["N", "2a", 0, 0.7485, 0.3448], ["N", "4b", 0.1887, 0.8445, 0.8638]], "relaxed_in": "r²SCAN", "starting_structure": "a calculated one from the Alexandria database"}, "values": {"r²SCAN_gap_without_the_coupling_eV": 2.83, "r²SCAN_gap_with_the_coupling_eV": 2.8, "valence_top_at": "near k = (0.02, 0.5, 0)", "conduction_bottom_at": "near k = (0.11, 0.5, 0.4)", "valence_spin_splitting_meV": 3, "valence_spin_splitting_coefficient_α_eV_Å": 0.1, "conduction_spin_splitting_meV": 31}, "ground_state": {"method": "r²SCAN", "program": "dft", "energy_above_hull_meV_per_atom": 0, "magnetic_order": "none"}, "notes_on_the_results": {"notes": ["Without the coupling, neither edge is a threefold level that lies clear of the other bands, so no split-off energy is given.", "Spins at the valence edge: the band's two branches lie 2.6 meV apart. The edge lies 0.013 Å⁻¹ from the zone-boundary point k = (0, 0.5, 0), where time reversal makes them meet, and under 1 meV higher than the band there. Near that point they part by 2αk, with a linear coefficient α of 0.10 eV Å along [1 0 0] and next to nothing across it. The spins keep mostly to one axis, along [0 1 0]. Their component along it makes up 100% of their squared length, with each direction of k weighted by its splitting squared. Rashba's pattern makes up 55% of the spins' squared length, with the same weights.", "Spins at the conduction edge: the band's two branches lie 31 meV apart. The edge lies 0.149 Å⁻¹ from the zone-boundary point k = (0, 0.5, 0.5), where time reversal makes them meet, and 76 meV lower than the band there. That is more than the splitting, so the edge has been moved by something else, and no linear coefficient describes it."]}, "run_times": {"this_property": ["r²SCAN+SOC single point with band energies (16 atoms, 36 k-points, with a search for the band edges over many further k-points): 3.8 min on 16 vCPUs (AMD EPYC)."]}}